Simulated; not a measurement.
{"formula": "Na2ZnPt2O6", "space_group": "C2/m", "property": "orbital make-up of the electronic states", "method": {"name": "r²SCAN, with Löwdin's projections of the states", "program": "our DFT code", "known_error": "In our tests on 61 crystals, our DFT code and VASP agreed within 0.05 eV on a centre and 1 point on a share nine times in ten, but another choice of orbitals often changes a share by 10 to 60% of itself, and typically moves a centre by 0.1 eV, or by 0.3 for an early metal's d and 0.7 for a metal's p."}, "notes": ["Our DFT code projects the states on free atoms' orbitals, made orthogonal by Löwdin's method, and our own script averages over energy, so counts and shares are approximate.", "A shell's centre is the mean energy of the middle 80% of its filled states, over all its element's atoms, and its marks are the means around their 10% and 90% points. Its count includes its share of the bonds, so a formally empty shell has one too.", "What a shell has below the lowest energy that is counted, as in the 2s bands of N, O and F, is left out, so its count can be short.", "In our tests against measurement (in arXiv:1505.05245 and arXiv:2007.11150), r²SCAN put the d states of Zn and Cd 1.6 to 3.2 eV too high.", "Energies are from the valence-band top, and states are counted down to −12 eV, or −17 for Zn 3d. A shell may have gaps between its marks, so its centre is a mean and needn't be a level. Weight in a distant band can pull a mark far out, and the centre too.", "The shares of the highest filled and the lowest empty state are means over any states that are degenerate with them. Those within 0.3 eV can differ, since a flatter band nearby can outweigh that state.", "The rest of the states lies in shells that aren't named, such as most elements' outer s, or in no orbital, as between the atoms. Most metals' empty p shells aren't projected on, so their neighbours' counts and shares take in part of that weight.", "These states are calculated without spin–orbit coupling, which would split Pt 5d.", "The remaining notes are on the crystal's structure and ground state.", "The gap of an oxide of Zn, Cd, In or tetravalent Sn in r²SCAN is often half the real one."], "structure": {"cell": {"a": 5.308, "b": 9.346, "c": 5.592, "beta": 108}, "sites": [["Na", "4g", 0, 0.1626, 0], ["Zn", "2c", 0, 0, 0.5], ["Pt", "4h", 0, 0.3346, 0.5], ["O", "4i", 0.2743, 0, 0.308], ["O", "8j", 0.2336, 0.1754, 0.6949]], "relaxed_in": "r²SCAN", "starting_structure": "a calculated one from the Alexandria database"}, "values": {"filled_shells": {"Zn 3d": {"electrons_per_atom": 9.9, "centre_eV": -4.43, "lower_mark_eV": -5.7, "upper_mark_eV": -2.4}, "Pt 5d": {"electrons_per_atom": 7.7, "centre_eV": -3.38, "lower_mark_eV": -6.5, "upper_mark_eV": -0.3}, "O 2p": {"electrons_per_atom": 5.0, "centre_eV": -3.36, "lower_mark_eV": -6.3, "upper_mark_eV": -0.5}}, "shares_within_0.3_eV_of_the_valence_band_top_percent": {"O 2p": 57, "Pt 5d": 36, "Zn 3d": 5, "the rest": 3}, "shares_within_0.3_eV_of_the_conduction_band_bottom_percent": {"Pt 5d": 50, "O 2p": 35, "the rest": 15}, "shares_of_the_highest_filled_state_percent": {"O 2p": 58, "Pt 5d": 40, "the rest": 2}, "shares_of_the_lowest_empty_state_percent": {"Pt 5d": 51, "O 2p": 32, "the rest": 17}}, "ground_state": {"method": "r²SCAN", "program": "our DFT code", "energy_above_hull_meV_per_atom": 0, "magnetic_order": "none"}, "run_times": {"this_property": ["Our DFT code, r²SCAN single point with density of states (11 atoms, 180 k-points, 1,859-point k-mesh for the density of states): 24 s on 16 vCPUs (Intel Xeon)."]}}